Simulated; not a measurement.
{"formula": "TiS2", "space_group": "P6_3/mmc", "property": "surface energy and band edges", "of": {"face": "(0 0 0 1)", "termination": "S, with Ti at 1.41 Å beneath it as cut"}, "method": {"name": "r²SCAN+rVV10 on a slab, with HSE06 for the band edges that are marked so", "program": "dft", "known_error": "In our tests on ten faces, ionisation energies were on average 0.4 eV off in HSE06 and 0.8 in r²SCAN, and up to 1.1 and 1.7 too low (MgO), and seven faces' affinities 0.3 and 0.4 eV off on average, and up to 0.9 and 1.2; the surface energy is untested."}, "notes": ["Layers, chains or molecules can stay where the learned potential left them, with forces under the limit, so the outer atoms' moves are unsure.", "The cut breaks no bond between nearest neighbours.", "The slab is bare and stoichiometric. A learned potential (PET-OMat) chose its cut and starting positions, from which r²SCAN+rVV10 relaxed it, with its middle held. A reconstruction may have been missed."], "caution": "Some of these results are doubtful; see the notes after them.", "structure": {"cell": {"a": 3.411, "c": 12.595}, "sites": [["Ti", "2a", 0, 0, 0], ["S", "4f", "1/3", "2/3", 0.1115]], "relaxed_in": "r²SCAN+rVV10", "starting_structure": "a calculated one from the Alexandria database", "slab": {"atoms": 12, "thickness_A": 25.2, "surface_cell": {"a": 3.41, "b": 3.41, "gamma": 120.0}}}, "values": {"surface_energy_J_per_m2": 0.12, "cleavage_energy_meV_per_A2": 14.5, "ionisation_energy_eV": 6.08, "electron_affinity_eV": 5.98, "ionisation_energy_hse06_eV": 6.28, "electron_affinity_hse06_eV": 5.69, "gap_at_face_eV": 0.11, "tensile_surface_stress_averaged_over_directions_N_per_m": 0.0, "outer_atoms_move_out_from_slab_middle_A": {"S": 0.01}}, "ground_state": {"method": "r²SCAN+rVV10", "program": "dft", "energy_above_hull_meV_per_atom": 27, "magnetic_order": "none"}, "notes_on_the_results": {"notes": ["Those differ slightly, which adds to the error of any difference between the runs, and can by itself fail a check.", "The remaining notes are on the crystal's structure and ground state.", "The crystal lies 27 meV per atom above another structure of this formula, one from the Materials Project in space group P-3m1.", "In r²SCAN+rVV10, a gap as narrow as this crystal's is often half the real one, or less."]}, "run_times": {"this_property": ["The learned potential PET-OMat, first guess at the structure, which DFT may not use (6 atoms): 9 s on 4 vCPUs (Intel Xeon).", "The learned potential PET-OMat, screening and relaxations of candidate slabs (at most 128 atoms, 14 faces): 5.0 min on 16 vCPUs (AMD EPYC).", "r²SCAN+rVV10 relaxation in a fixed cell, 2 runs (49 k-points, cell with vacuum): 9 s (6 atoms, 3 steps) and 12 s (12 atoms, 2 steps) on 4 vCPUs (Intel Xeon).", "r²SCAN+rVV10 single point, 4 runs: from 5 s (6 atoms, 243 k-points) to 12 s (12 atoms, 81 k-points, cell with vacuum) on 4 vCPUs (Intel Xeon), summing to 29 s.", "r²SCAN+rVV10 single point with band energies, 3 runs: from 4 s (6 atoms, 243 k-points, bands at 1 k-point) to 17 s (12 atoms, 81 k-points, bands at 19 k-points, cell with vacuum) on 4 vCPUs (Intel Xeon), summing to 27 s.", "HSE06 single point with band energies (6 atoms, 192 k-points, bands at 1 k-point): 11 s on 16 vCPUs (AMD EPYC).", "HSE06 single point (6 atoms, 192 k-points): 19 s on 16 vCPUs (AMD EPYC).", "HSE06 single point (6 atoms, 25 k-points, cell with vacuum): 9 s on 16 vCPUs (AMD EPYC).", "Together these used 96 vCPU-minutes."]}}